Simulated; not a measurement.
{"formula": "K3Bi2PaO9", "space_group": "P-3m1", "property": "refractive index and optical absorption", "method": {"name": "r²SCAN by independent particles, moved to HSE06's gap, without excitons, local fields, phonons or spin–orbit coupling", "program": "dft", "known_error": "In our tests on 54 crystals with direct gaps over 1.2 eV, it missed the refractive index measured below the gap by 3% on average, while Abbe numbers were about a quarter too high, and absorption near the edge was often only half the measured."}, "notes": ["The onsets share the error of HSE06's gap. In our three tests on gaps that end in an empty f level, HSE06 without spin–orbit coupling lay 0 to 1.1 eV above the measured optical gap.", "The remaining notes are on the crystal's structure and ground state.", "Few compounds of Pa have been made, so a missing competing phase is likelier than usual.", "Where empty 5f levels set the gap, that in r²SCAN can be far narrower than a hybrid functional's, and we haven't tested it against measurement."], "caution": "Some of these results are doubtful; see the notes after them.", "values": {"refractive_index_at_long_wavelengths": 2.31, "electronic_permittivity": 5.35, "refractive_index_at_589_nm": 2.42, "refractive_index_at_589_nm_by_polarisation": {"across c": 2.42, "along c": 2.43}, "birefringence_at_long_wavelengths": 0.162, "birefringence_at_589_nm": 0.005, "abbe_number": null, "onset_of_direct_absorption_at_1_per_μm_eV": 1.26, "onset_above_band_gap_eV": 0.05, "onset_of_direct_absorption_at_10_per_μm_eV": 2.63, "direct_absorption_at_589_nm_per_μm": 6.0, "efficiency_of_an_ideal_solar_cell_0.5_μm_thick_by_direct_absorption_percent": 31.1}, "structure": {"cell": {"a": 5.976, "c": 7.347}, "sites": [["K", "1a", 0, 0, 0], ["K", "2d", "1/3", "2/3", 0.3242], ["Bi", "2d", "1/3", "2/3", 0.837], ["Pa", "1b", 0, 0, 0.5], ["O", "3e", 0.5, 0, 0], ["O", "6i", 0.1685, 0.8315, 0.6707]], "relaxed_in": "r²SCAN", "starting_structure": "a calculated one from the Alexandria database"}, "ground_state": {"method": "r²SCAN", "program": "dft", "energy_above_hull_meV_per_atom": 24, "magnetic_order": "none"}, "notes_on_the_results": {"notes": ["Every transition is moved up by 0.77 eV, which makes the least direct gap 1.24 eV, as in HSE06. The band gap in HSE06 is 1.22 eV, and without phonons nothing is absorbed between the two.", "The transition across r²SCAN's least direct gap, at Γ, is weak: its Kane energy 2|p|²/m is 0.38 eV, as a mean over polarisations (0.57 across c and 0.00 along c). That is summed over the 2 transitions within about 0.03 eV of the lowest. The first transition at that point whose mean Kane energy is 1 eV or more lies 0.45 eV higher.", "Some polarisation reaches 1 per μm at 1.25 eV, and at 2.10 eV all of them do, a spread of 0.85 eV. By axis, it is first reached at 1.25 eV across c and 2.10 eV along c.", "Up to 8 eV, the mean ε₂, smoothed by 0.1 eV, has peaks of 4.0 at 3.2 eV, 3.0 at 4.5 eV and 4.2 at 6.4 eV.", "Light of 589 nm lies above the direct gap, so the index there is the real part of a complex one, which we haven't tested and which can change fast with the wavelength. The mean index rises by 0.0580 from 656 to 486 nm, for an Abbe number of 24.5, which doesn't count, since the crystal absorbs at or near those wavelengths.", "Sunlight (AM1.5G) offers 39.2 mA/cm² above the band gap of 1.22 eV, of which a film 500 nm thick on a mirror, with no reflection at its front, absorbs 36.7. With only the radiative loss of a perfect absorber with that gap, a film's efficiency would be 31.1%. That is as uncertain as the absorption near the edge.", "The shift exceeds the gap that it corrects, so the strength of the absorption near the edge is uncertain. If p, d or f levels of Bi and Pa form a band edge, spin–orbit coupling mixes them, which can brighten a weak or forbidden transition, though not one that parity forbids, and can shrink the spread between polarisations. r²SCAN misplaces the f levels of Pa, so the transitions from or to them are unreliable.", "Spin–orbit coupling, which is left out, narrows the least direct gap by 0.24 eV, and may move the onsets by as much. The absorption at 589 nm could then be much stronger."]}, "run_times": {"this_property": ["HSE06 single point with band energies, 2 runs (15 atoms, 100 k-points): 69 s (bands at 1 k-point) and 1.9 min (bands at 4 k-points) on 16 vCPUs (Intel Xeon).", "r²SCAN single point with independent-particle optics (15 atoms, 144 k-points, 122 bands, k·p interpolation between the k-points): 49 s on 4 vCPUs (Intel Xeon).", "r²SCAN single point with independent-particle optics (15 atoms, 144 k-points, 1 k-point for the optics, 30 empty bands): 16 s on 4 vCPUs (Intel Xeon).", "Together these used 53 vCPU-minutes."]}}